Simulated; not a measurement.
{"formula": "Tl2GaAlS4", "space_group": "I-4", "property": "relaxed structure and formation energy", "method": {"name": "r²SCAN+rVV10", "program": "our DFT code"}, "notes": ["A learned potential took the relaxation's first steps, and DFT finished it. No distortion of lower symmetry was looked for, except any that an order of spins or orbitals brings, so the crystal may be unstable against one.", "The values with spin–orbit coupling rest on a further run, with no atom moved. All the others leave it out. In our tests on six compounds, our DFT code and VASP differed by 0.01 eV per atom on average in the coupling's effect on the formation energy.", "The hull is built from a list of measured and predicted phases of these elements, in the same method. Most of those were relaxed by a learned potential and then loosely by DFT, which in a few left the potential's cell as it was.", "Without spin–orbit coupling, which lowers free atoms of Tl, Pb, Bi and Po, the cohesive energy is too high.", "A label such as Tl1 counts that element's sites, in the structure's order.", "Our list of phases has no other structure of this formula, so none was compared.", "The gap in r²SCAN+rVV10 is typically 20 to 30% too narrow, by our tests.", "With spin–orbit coupling a gap in r²SCAN+rVV10 is usually too narrow, so it needn't be nearer the real one than the gap without."], "values": {"formation_energy_eV_per_atom": -0.847, "energy_above_hull_meV_per_atom": 60, "cohesive_energy_eV_per_atom": 3.82, "band_gap_eV": 2.45, "gap_is_direct": false, "least_direct_gap_eV": 2.78, "density_g_per_cm3": 5.36, "volume_Å3_per_atom": 24.53, "magnetic_order": "none", "formation_energy_with_spin_orbit_eV_per_atom": -0.807, "band_gap_with_spin_orbit_eV": 2.03, "least_direct_gap_with_spin_orbit_eV": 2.36, "dimensions_of_bonding": 3, "is_polar": false, "nearest_neighbours_Å": {"Al–S": 2.26, "Ga–S": 2.28, "Tl–S": 3.14}, "neighbours": {"Tl1": "8 S (4 at 3.15 and 4 at 3.65 Å)", "Tl2": "8 S (4 at 3.14 and 4 at 3.69 Å)", "Ga": "4 S at 2.28 Å [GaS₄ tetrahedron, angles 102 to 126°]", "Al": "4 S at 2.26 Å [AlS₄ tetrahedron, angles 101 to 128°]", "S": "1 Al at 2.26 Å, 1 Ga at 2.28 Å (Al–S–Ga 125°) and 4 Tl (2 at 3.14 to 3.15 and 2 at 3.65 to 3.69 Å)"}, "lowest_mixture_of_other_formulas": [{"formula": "TlAlS2", "space_group": "C2/c", "share_of_atoms": 0.5, "formation_energy_eV_per_atom": -1.045, "structure_is_from": "the Materials Project"}, {"formula": "TlGaS2", "space_group": "C2/c", "share_of_atoms": 0.5, "formation_energy_eV_per_atom": -0.77, "structure_is_from": "the Materials Project"}], "energy_above_that_mixture_meV_per_atom": 60}, "structure": {"cell": {"a": 6.937, "c": 8.154}, "sites": [["Tl", "2a", 0, 0, 0], ["Tl", "2c", 0, 0.5, 0.25], ["Ga", "2b", 0, 0, 0.5], ["Al", "2d", 0, 0.5, 0.75], ["S", "8g", 0.1511, 0.2505, 0.6277]], "relaxed_in": "r²SCAN+rVV10", "before_relaxation": {"source": "a calculated one from the Alexandria database", "space_group": "I-4", "cell": {"a": 6.969, "c": 8.543}, "sites": [["Tl", "2a", 0, 0, 0], ["Tl", "2c", 0, 0.5, 0.25], ["Ga", "2b", 0, 0, 0.5], ["Al", "2d", 0, 0.5, 0.75], ["S", "8g", 0.1489, 0.2512, 0.6279]]}}, "notes_on_the_results": {"notes": ["Through its 8 S, Tl1 shares faces with 4 Tl, edges with 2 Ga and 4 Al, and corners with 12 Tl and 4 Ga. Through its 8 S, Tl2 shares faces with 4 Tl, edges with 4 Ga and 2 Al, and corners with 12 Tl and 4 Al. Through its 4 S, Ga shares edges with 6 Tl, and corners with 4 Tl and 4 Al. Through its 4 S, Al shares edges with 6 Tl, and corners with 4 Tl and 4 Ga.", "The formation energy is relative to hcp Tl, α-Ga, fcc Al and orthorhombic S₈.", "No moments survive from a start with parallel spins.", "The band gap is indirect, from a point near k = (0, 0, 0.73) to a point near k = (0.53, 0.01, 0.01). The least direct gap lies at a point near k = (0.62, 0.01, 0). Here k is in the reciprocal axes of the conventional cell."], "on_the_method": {"known_error": "On compounds with a large volume per atom in our tests, it missed measured formation enthalpies by 0.06 eV per atom and volumes by 1.7% on average. Its competing phases and elements may have used any of our builds. Put on one zero, their energies agreed within 0.13 meV per atom in nine of ten, but about one magnetic run in fifty ended in another state."}}, "run_times": {"relaxation_and_ground_state": ["The learned potential PET-MAD, first guess at the structure, which DFT may not use (8 atoms): 19 s on 4 vCPUs (Intel Xeon).", "Our DFT code, r²SCAN+rVV10 single point, 2 runs (8 atoms): 5 s (3×3×3 k-mesh) and 19 s (4×4×4 k-mesh, spin-polarised) on 4 vCPUs (Intel Xeon).", "Our DFT code, r²SCAN+rVV10 relaxation (8 atoms, 4×4×4 k-mesh, 6 steps): 21 s on 4 vCPUs (Intel Xeon).", "Our DFT code, r²SCAN+rVV10 relaxation (8 atoms, 192 k-points, 4 steps): 13 s on 16 vCPUs (Intel Xeon).", "Our DFT code, r²SCAN+rVV10 single point with band energies, 4 runs (8 atoms, 4×4×4 k-mesh): from 8 s (bands at 15 k-points) to 23 s (bands at 56 k-points) on 4 vCPUs, summing to 54 s.", "Our DFT code, r²SCAN+rVV10+SOC single point with band energies, 2 runs (8 atoms, 3×3×3 k-mesh): 9 s (bands at 12 k-points) and 13 s (with a search for the band edges over many further k-points) on 16 vCPUs (Intel Xeon).", "Together these used 17 vCPU-minutes."]}}